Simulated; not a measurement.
{"formula": "C11H10F3IN2O3S", "space_group": "P-1", "property": "relaxed structure and formation energy", "method": {"name": "r²SCAN+rVV10", "program": "dft", "known_error": "On molecular and organic crystals with hydrogen in our tests, none with a Hubbard U, it put 14 formation energies 0.1 eV per atom below their measured enthalpies, and made volumes 5% too small, on average. Its competing phases and elements may have used any of our builds. Put on one zero, their energies agreed within 0.13 meV per atom in nine of ten, but about one magnetic run in fifty ended in another state."}, "notes": ["The values with spin–orbit coupling rest on a further run, with no atom moved. All the others leave it out.", "The hull is built from a list of measured and predicted phases of these elements, in the same method. Most of those were relaxed by a learned potential and then loosely by DFT, which in a few left the potential's cell as it was.", "The formation energy leaves out zero-point energy, which matters with so much hydrogen.", "The cohesive energy is relative to free atoms, and not to free molecules.", "An organic compound can lie far above the hull and still keep, since its bonds change only over high barriers.", "The groups are judged by their atoms' distances, and leave out bonds to metals.", "A label such as C1 counts that element's sites, in the structure's order.", "Our list of phases has no other structure of this formula, so none was compared.", "In a crystal of molecules, the gap in r²SCAN+rVV10 was typically 35 to 45% narrower than by G₀W₀ in our tests.", "With spin–orbit coupling a gap in r²SCAN+rVV10 is usually too narrow, so it needn't be nearer the real one than the gap without."], "values": {"formation_energy_eV_per_atom": -0.405, "energy_above_hull_meV_per_atom": 313, "cohesive_energy_eV_per_atom": 4.71, "band_gap_eV": 3.55, "gap_is_direct": false, "least_direct_gap_eV": 3.6, "density_g_per_cm3": 2.04, "volume_Å3_per_atom": 11.39, "magnetic_order": "none", "formation_energy_with_spin_orbit_eV_per_atom": -0.405, "band_gap_with_spin_orbit_eV": 3.44, "least_direct_gap_with_spin_orbit_eV": 3.49, "covalent_groups_of_non_metals_per_formula_unit": {"C10H10IN2": 1, "CF3O3S": 1}, "dimensions_of_bonding": 0, "is_polar": false, "nearest_neighbours_Å": {"C–H": 1.08, "C–F": 1.34, "C–N": 1.34, "O–S": 1.45, "N–I": 2.25}, "neighbours": {"C1, C5, C7 and C8": "1 H at 1.08 Å, 1 N at 1.34 Å and 1 C at 1.38 Å (N–C–C 121°)", "C2, C3, C4, C9, C10 and C11": "1 H at 1.08 Å and 2 C at 1.38 to 1.39 Å (C–C–C 119°)", "C6": "3 F at 1.34 Å and 1 S at 1.85 Å", "H1, H2, H3, H4, H5, H6, H7, H8, H9 and H10": "1 C at 1.08 Å", "O1, O2 and O3": "1 S at 1.45 Å", "N1 and N2": "2 C at 1.34 Å (121° apart) and 1 I at 2.25 to 2.27 Å", "S": "3 O at 1.45 Å and 1 C at 1.85 Å", "I": "2 N at 2.25 and 2.27 Å (178° apart)", "F1, F2 and F3": "1 C at 1.34 Å"}, "lowest_mixture_of_other_formulas": [{"formula": "NH4HF2", "space_group": "Pmna", "share_of_atoms": 0.361, "formation_energy_eV_per_atom": -1.183, "structure_is_from": "the Materials Project"}, {"formula": "C", "share_of_atoms": 0.31}, {"formula": "CO2", "space_group": "Pa-3", "share_of_atoms": 0.136, "formation_energy_eV_per_atom": -1.384, "structure_is_from": "the Materials Project"}, {"formula": "NH4I", "space_group": "P4/nmm", "share_of_atoms": 0.077, "formation_energy_eV_per_atom": -0.499, "structure_is_from": "the Materials Project"}, {"formula": "NH4I3", "space_group": "Pnma", "share_of_atoms": 0.052, "formation_energy_eV_per_atom": -0.387, "structure_is_from": "the Materials Project"}, {"formula": "(H3O)F", "space_group": "Pnma", "share_of_atoms": 0.032, "formation_energy_eV_per_atom": -1.363, "structure_is_from": "the Materials Project"}, {"formula": "S", "share_of_atoms": 0.032}], "energy_above_that_mixture_meV_per_atom": 313}, "structure": {"cell": {"a": 6.77, "b": 10.523, "c": 10.705, "alpha": 93.28, "beta": 106.4, "gamma": 103.13}, "sites": [["C", "2i", 0.0041, 0.2344, 0.2156], ["C", "2i", 0.0475, 0.8192, 0.0129], ["C", "2i", 0.0529, 0.3108, 0.9837], ["C", "2i", 0.0711, 0.8583, 0.8951], ["C", "2i", 0.1257, 0.3982, 0.098], ["C", "2i", 0.1725, 0.1545, 0.6616], ["C", "2i", 0.3665, 0.6167, 0.6944], ["C", "2i", 0.412, 0.7854, 0.5646], ["C", "2i", 0.4499, 0.7058, 0.8079], ["C", "2i", 0.4837, 0.1612, 0.2021], ["C", "2i", 0.4992, 0.8789, 0.6746], ["H", "2i", 0.0111, 0.7896, 0.6899], ["H", "2i", 0.0774, 0.344, 0.8941], ["H", "2i", 0.1079, 0.8883, 0.1019], ["H", "2i", 0.1518, 0.958, 0.8886], ["H", "2i", 0.211, 0.4999, 0.1033], ["H", "2i", 0.3169, 0.5116, 0.6965], ["H", "2i", 0.3936, 0.809, 0.4653], ["H", "2i", 0.4225, 0.0903, 0.1142], ["H", "2i", 0.4628, 0.6714, 0.9027], ["H", "2i", 0.4507, 0.018, 0.3357], ["O", "2i", 0.3927, 0.1377, 0.8983], ["O", "2i", 0.4172, 0.8043, 0.262], ["O", "2i", 0.4294, 0.3564, 0.8269], ["N", "2i", 0.0984, 0.3595, 0.2105], ["N", "2i", 0.3469, 0.6577, 0.5762], ["S", "2i", 0.4236, 0.219, 0.7969], ["I", "2i", 0.2173, 0.5097, 0.3936], ["F", "2i", 0.0036, 0.1732, 0.695], ["F", "2i", 0.1401, 0.0245, 0.6295], ["F", "2i", 0.1778, 0.2128, 0.554]], "relaxed_in": "r²SCAN+rVV10", "before_relaxation": {"source": "a measured one from the Crystallography Open Database", "space_group": "P-1", "cell": {"a": 6.99, "b": 10.662, "c": 10.735, "alpha": 93.59, "beta": 105.37, "gamma": 104.09}, "sites": [["C", "2i", 0.0056, 0.2356, 0.2148], ["C", "2i", 0.0457, 0.8137, 0.0133], ["C", "2i", 0.0585, 0.3151, 0.9865], ["C", "2i", 0.0706, 0.8545, 0.8973], ["C", "2i", 0.1309, 0.4001, 0.1027], ["C", "2i", 0.1869, 0.1543, 0.6599], ["C", "2i", 0.3644, 0.6094, 0.6987], ["C", "2i", 0.4078, 0.7777, 0.5713], ["C", "2i", 0.4477, 0.6971, 0.8119], ["C", "2i", 0.4888, 0.1707, 0.1964], ["C", "2i", 0.4927, 0.87, 0.6816], ["H", "2i", 0.0113, 0.7917, 0.7071], ["H", "2i", 0.0779, 0.3432, 0.9097], ["H", "2i", 0.0975, 0.8729, 0.0895], ["H", "2i", 0.1372, 0.9407, 0.8946], ["H", "2i", 0.2004, 0.4868, 0.1049], ["H", "2i", 0.3247, 0.5242, 0.7025], ["H", "2i", 0.3944, 0.8046, 0.4897], ["H", "2i", 0.4346, 0.1111, 0.1214], ["H", "2i", 0.4624, 0.6679, 0.892], ["H", "2i", 0.4633, 0.0424, 0.3259], ["O", "2i", 0.3932, 0.1317, 0.89], ["O", "2i", 0.4194, 0.8074, 0.2674], ["O", "2i", 0.438, 0.3498, 0.8271], ["N", "2i", 0.1024, 0.3599, 0.2151], ["N", "2i", 0.3439, 0.6503, 0.5798], ["S", "2i", 0.4283, 0.2149, 0.7928], ["I", "2i", 0.2197, 0.5057, 0.3981], ["F", "2i", 0.0251, 0.1722, 0.6943], ["F", "2i", 0.151, 0.028, 0.6226], ["F", "2i", 0.1948, 0.2154, 0.556]]}}, "measured": ["Measured at 100 K: a = 6.990 Å, b = 10.662 Å, c = 10.735 Å, α = 93.59°, β = 105.37° and γ = 104.09° (Kim et al., Crystal Growth & Design, 2014; COD 4512317). The relaxed volume is 4.7% smaller. In the measured cell, the relaxed fractional coordinates put every atom but H within 0.16 Å of its measured place, and every H within 0.29 Å. A measured place of H is often rough, above all where it was found with X-rays, which hardly see H and put it too near the atom that it is bonded to."], "notes_on_the_results": {"notes": ["DFT reaches this structure both by itself and after a learned potential has taken the relaxation's first steps. No distortion of lower symmetry was looked for, except any that an order of spins or orbitals brings, so the crystal may be unstable against one.", "The strongest bonds, judged by their lengths, form separate C₁₀H₁₀N₂I and CF₃SO₃ groups, and the shortest contact between those is H–O at 2.17 Å. Between atoms other than H it is F–F at 2.82 Å.", "The formation energy is relative to graphite, H₂ molecules, O₂ molecules, N₂ molecules, orthorhombic S₈, solid I₂ and F₂ molecules.", "No moments survive from a start with parallel spins.", "The band gap is indirect, from the zone-boundary point k = (0, 0.5, −0.5) to the zone-boundary point k = (0.5, −0.5, 0). The least direct gap lies at the zone-boundary point k = (0, 0.5, 0). Here k is in the reciprocal axes of the conventional cell."]}, "run_times": {"relaxation_and_ground_state": ["The learned potential PET-MAD, first guess at the structure, which DFT may not use (62 atoms): 34 s on 4 vCPUs (Intel Xeon).", "r²SCAN+rVV10 single point, 3 runs (62 atoms): from 14 s (18 k-points, spin-polarised) to 22 s (12 k-points, spin-polarised) on 16 vCPUs, summing to 57 s.", "r²SCAN+rVV10 relaxation, 4 runs (62 atoms): from 19 s (18 k-points, 2 steps) to 56 s (72 k-points, 2 steps) on 16 vCPUs, summing to 2.7 min.", "r²SCAN+rVV10 single point with band energies, 2 runs (62 atoms, 18 k-points): 54 s (bands at 53 k-points) and 58 s (bands at 80 k-points) on 16 vCPUs (Intel Xeon).", "r²SCAN+rVV10+SOC single point with band energies, 2 runs (62 atoms, 12 k-points): 23 s (with a search for the band edges over many further k-points) and 50 s (bands at 14 k-points) on 16 vCPUs.", "Together these used 1.8 vCPU-hours."]}}